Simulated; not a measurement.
{"formula": "Ba2PrRuO6", "space_group": "C2/m", "property": "orbital make-up of the electronic states", "method": {"name": "r²SCAN, with Löwdin's projections of the states", "program": "our DFT code", "known_error": "In our tests on 61 crystals, our DFT code and VASP agreed within 0.05 eV on a centre and 1 point on a share nine times in ten, but another choice of orbitals often changes a share by 10 to 60% of itself, and typically moves a centre by 0.1 eV, or by 0.3 for an early metal's d and 0.7 for a metal's p."}, "notes": ["Our DFT code projects the states on free atoms' orbitals, made orthogonal by Löwdin's method, and our own script averages over energy, so counts and shares are approximate.", "A shell's centre is the mean energy of the middle 80% of its filled states, over all its element's atoms, and its marks are the means around their 10% and 90% points. Its count includes its share of the bonds, so a formally empty shell has one too.", "What a shell has below the lowest energy that is counted, as in the 2s bands of N, O and F, is left out, so its count can be short.", "Energies are from the valence-band top, and states are counted down to −12 eV, or −17 for Ba 5p. A shell may have gaps between its marks, so its centre is a mean and needn't be a level. Weight in a distant band can pull a mark far out, and the centre too.", "The shares of the highest filled and the lowest empty state are means over any states that are degenerate with them. Those within 0.3 eV can differ, since a flatter band nearby can outweigh that state.", "The rest of the states lies in shells that aren't named, such as most elements' outer s, or in no orbital, as between the atoms. Most metals' empty p shells aren't projected on, so their neighbours' counts and shares take in part of that weight.", "The empty d shell of Ba is projected on for the shares, and not for the counts.", "The d shells of Ba and Pr are wide enough to take in part of the neighbours' states, so their weight in the filled states can be too high.", "These states are calculated without spin–orbit coupling, which would split Ba 5p.", "The remaining notes are on the crystal's structure and ground state.", "Pr is calculated as trivalent, with its 4f electrons held in the core, so their moment and levels are left out. Its PAW file is pslibrary's, regenerated with an added f projector that was set by agreement with VASP.", "Pr's filled 4f level can really lie above the anions' bands, and narrow the gap greatly.", "r²SCAN can choose the wrong magnetic order, or give one to a crystal that really has none."], "caution": "The crystal's structure or ground state is in some doubt; see the notes after the results.", "structure": {"cell": {"a": 10.426, "b": 6.018, "c": 6.074, "beta": 125.27}, "sites": [["Ba", "4i", 0.2482, 0, 0.7453], ["Pr", "2a", 0, 0, 0], ["Ru", "2d", 0, 0.5, 0.5], ["O", "4i", 0.273, 0, 0.2243], ["O", "8j", 0.0258, 0.2707, 0.2998]], "relaxed_in": "r²SCAN", "starting_structure": "a calculated one from the Materials Project"}, "values": {"filled_shells": {"Ba 5p": {"electrons_per_atom": 5.9, "centre_eV": -11.54, "lower_mark_eV": -11.7, "upper_mark_eV": -11.1}, "Pr 5d": {"electrons_per_atom": 1.5, "centre_eV": -3.05, "lower_mark_eV": -7.0, "upper_mark_eV": -1.2}, "Ru 4d": {"electrons_per_atom": 5.5, "centre_eV": -4.08, "lower_mark_eV": -5.4, "upper_mark_eV": -0.3}, "O 2p": {"electrons_per_atom": 5.0, "centre_eV": -2.39, "lower_mark_eV": -4.8, "upper_mark_eV": -0.9}}, "shares_within_0.3_eV_of_the_valence_band_top_percent": {"O 2p": 53, "Ru 4d": 39, "Ba 5d": 4, "Pr 5d": 2, "the rest": 3}, "shares_within_0.3_eV_of_the_conduction_band_bottom_percent": {"Ru 4d": 63, "O 2p": 19, "Pr 5d": 12, "Ba 5d": 4, "the rest": 2}, "shares_of_the_highest_filled_state_percent": {"O 2p": 55, "Ru 4d": 39, "Ba 5d": 3, "the rest": 2}, "shares_of_the_lowest_empty_state_percent": {"Ru 4d": 64, "Pr 5d": 16, "O 2p": 14, "Ba 5d": 5, "the rest": 2}}, "ground_state": {"method": "r²SCAN", "program": "our DFT code", "energy_above_hull_meV_per_atom": 0, "magnetic_order_without_4f_moments": "antiferromagnetic"}, "notes_on_the_results": {"notes": ["The highest energy at which Ba 5p holds most of the states is −11.34 eV, and the next band begins 5.50 eV above that.", "The remaining notes are on the crystal's structure and ground state.", "The crystal's relaxation began in space group P2_1/c with 20 atoms in the primitive cell, and ended within 0.03 Å of the higher symmetry of space group C2/m.", "Without a U, the gap in r²SCAN of a compound with moments on an open d shell can be several times too narrow.", "The ground state leaves out spin–orbit coupling, which is strong on Ru, and can change or remove the moments, and with them the order and any gap."]}, "run_times": {"this_property": ["Our DFT code, r²SCAN single point with density of states, 2 runs (20 atoms, 48 k-points, 567-point k-mesh for the density of states, spin-polarised): 2.2 min each on 16 vCPUs (AMD EPYC).", "Of these, the runs added for the analysis of the shells (methods run: r²SCAN) used 35 vCPU-minutes.", "Of these, the runs added for the analysis of the band edges (methods run: r²SCAN) used 35 vCPU-minutes.", "A calculation may also rest on runs that weren't added for it."]}}